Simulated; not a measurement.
{"formula": "CsIn2Sn2Cl7", "space_group": "Imm2", "property": "relaxed structure and formation energy", "method": {"name": "r²SCAN+rVV10", "program": "dft"}, "notes": ["The values with spin–orbit coupling rest on a further run, with no atom moved. All the others leave it out.", "The hull is built from a list of measured and predicted phases of these elements, in the same method. Most of those were relaxed by a learned potential and then loosely by DFT, which in a few left the potential's cell as it was.", "A label such as Cl1 counts that element's sites, in the structure's order.", "The formation energy is relative to bcc Cs, fcc In, grey Sn and Cl₂ molecules.", "Our list of phases has no other structure of this formula, so none was compared.", "The gap of a halide in r²SCAN+rVV10 is typically 25 to 35% too narrow, by our tests.", "With spin–orbit coupling a gap in r²SCAN+rVV10 is usually too narrow, so it needn't be nearer the real one than the gap without."], "values": {"formation_energy_eV_per_atom": -1.301, "energy_above_hull_meV_per_atom": 104, "cohesive_energy_eV_per_atom": 3.15, "band_gap_eV": 1.86, "gap_is_direct": true, "least_direct_gap_eV": 1.86, "density_g_per_cm3": 3.57, "volume_Å3_per_atom": 32.85, "magnetic_order": "none", "formation_energy_with_spin_orbit_eV_per_atom": -1.293, "band_gap_with_spin_orbit_eV": 1.73, "least_direct_gap_with_spin_orbit_eV": 1.73, "dimensions_of_bonding": 3, "is_polar": true, "nearest_neighbours_Å": {"Sn–Cl": 2.54, "In–Cl": 2.82, "Cs–Cl": 3.54}, "neighbours": {"Cs": "10 Cl at 3.54 to 4.05 Å [2 more Cl at 4.64 Å]", "In": "4 Cl (1 at 2.82, 2 at 3.01 and 1 at 3.12 Å) and 1 Sn at 3.37 Å [InCl₄, with angles of 77, 92, 112 and 136°; 1 more Cl at 3.41 Å]", "Sn": "5 Cl at 2.54 to 2.95 Å and 1 In at 3.37 Å", "Cl1 and Cl2": "2 Sn at 2.70 to 2.79 Å (155 to 177° apart) and 2 Cs at 3.72 to 4.05 Å", "Cl3": "3 In (1 at 2.82 and 2 at 3.01 Å) and 1 Sn at 2.95 Å", "Cl4": "1 Sn at 2.54 Å, 1 In at 3.12 Å (Sn–Cl–In 101°) and 2 Cs at 3.54 Å"}, "lowest_mixture_of_other_formulas": [{"formula": "InCl3", "space_group": "C2/m", "share_of_atoms": 0.444, "formation_energy_eV_per_atom": -1.461, "structure_is_by_analogy": true}, {"formula": "Cs3In2Cl9", "space_group": "R-3c", "share_of_atoms": 0.389, "formation_energy_eV_per_atom": -1.942, "structure_is_from": "the Materials Project"}, {"formula": "Sn", "share_of_atoms": 0.167}], "energy_above_that_mixture_meV_per_atom": 104}, "structure": {"cell": {"a": 5.577, "b": 22.961, "c": 6.158}, "sites": [["Cs", "2a", 0, 0, 0], ["In", "4d", 0, 0.2843, 0.4065], ["Sn", "4d", 0, 0.3851, 0.0082], ["Cl", "2b", 0, 0.5, 0.1013], ["Cl", "4d", 0, 0.1142, 0.4983], ["Cl", "4d", 0, 0.2633, 0.8582], ["Cl", "4d", 0, 0.4093, 0.6058]], "relaxed_in": "r²SCAN+rVV10", "before_relaxation": {"source": "a calculated one from the Alexandria database", "space_group": "Imm2", "cell": {"a": 5.6, "b": 24.257, "c": 6.32}, "sites": [["Cs", "2a", 0, 0, 0], ["In", "4d", 0, 0.2869, 0.4306], ["Sn", "4d", 0, 0.3893, 0.0166], ["Cl", "2b", 0, 0.5, 0.1082], ["Cl", "4d", 0, 0.1078, 0.5291], ["Cl", "4d", 0, 0.2688, 0.8857], ["Cl", "4d", 0, 0.4094, 0.6187]]}}, "notes_on_the_results": {"notes": ["DFT reaches this structure both by itself and after a learned potential has taken the relaxation's first steps. No distortion of lower symmetry was looked for, except any that an order of spins or orbitals brings, so the crystal may be unstable against one.", "Through its 4 Cl, In shares an edge with 1 Sn, and corners with 6 In (In–Cl–In 99 to 136°) and 2 Sn. Through its 5 Cl, Sn shares an edge with 1 In, and corners with 2 In and 3 Sn (Sn–Cl–Sn 155 to 177°). That count leaves out Cs.", "No moments survive from a start with parallel spins.", "The band gap is direct, at the zone-boundary point k = (0.5, 0.5, 0.5). The valence bands are as high at the zone-boundary point k = (0.5, 0, 0.5), to within 0.01 eV. Here k is in the reciprocal axes of the conventional cell."], "on_the_method": {"known_error": "On compounds with a large volume per atom in our tests, it missed measured formation enthalpies by 0.06 eV per atom and volumes by 1.7% on average. Its competing phases and elements may have used any of our builds. Put on one zero, their energies agreed within 0.13 meV per atom in nine of ten, but about one magnetic run in fifty ended in another state."}}, "run_times": {"relaxation_and_ground_state": ["The learned potential PET-MAD, first guess at the structure, which DFT may not use (12 atoms): 17 s on 4 vCPUs (Intel Xeon).", "r²SCAN+rVV10 single point, 3 runs (12 atoms): from 13 s (24 k-points) to 30 s (25 k-points, spin-polarised) on 4 vCPUs (Intel Xeon), summing to 63 s.", "r²SCAN+rVV10 relaxation, 3 runs (12 atoms): from 36 s (24 k-points, 7 steps) to 57 s (25 k-points, 10 steps) on 4 vCPUs (Intel Xeon), summing to 2.2 min.", "r²SCAN+rVV10 relaxation (12 atoms, 100 k-points, 2 steps): 14 s on 16 vCPUs (Intel Xeon).", "r²SCAN+rVV10 single point with band energies (12 atoms, 25 k-points, bands at 49 k-points): 14 s on 16 vCPUs (Intel Xeon).", "r²SCAN+rVV10 single point with band energies, 2 runs (12 atoms, 25 k-points): 24 s (bands at 15 k-points) and 29 s (bands at 19 k-points) on 4 vCPUs (Intel Xeon).", "r²SCAN+rVV10+SOC single point with band energies, 2 runs (12 atoms, 24 k-points): 12 s (bands at 12 k-points) and 35 s (with a search for the band edges over many further k-points) on 16 vCPUs.", "Together these used 38 vCPU-minutes."]}}